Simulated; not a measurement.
{"formula": "GeSi", "space_group": "F-43m", "property": "a dopant's or impurity's charge states, levels and formation energy", "of": {"defect": "Ga on Si's site"}, "series": ["Guests on Si's site in GeSi (F-43m)", "Ga on Si's site in different crystals"], "results": {"r²SCAN": {"method": {"name": "r²SCAN supercell at one k-point, searched from several starting structures in PBEsol, corrected for its size, and set against HSE06's band edges, with the energies of the states that are stable or nearly so from a larger supercell of 128 atoms at four k-points", "program": "VASP 6.6.1 for the supercells and the alignment of the band edges, and our DFT code for the host's permittivities, gap in HSE06 and competing phases, with our own scripts for the search, the relaxations and the size correction", "known_error": "As it's run here, 23 levels of single acceptors were 0.20 eV from measured ones on average, or 48% of their mean depth, and mostly too deep. It gave no value for 1 more, which may be the harder ones. The tests of the method as it's run here weren't blind: the calculation, and our rules for which values count, were refined after results on those cases had been seen, though nothing was fitted to them. With earlier builds and no larger supercell, a blind test missed our pass mark on 15 acceptors, whose depths were 0.20 eV from measured ones on average (75% of the mean depth), and mostly too large. Formation energies were checked only for 8 interstitial 3d metals in Si, and were 0.43 eV (16%) from measured ones on average, and mostly too low.", "formation_energies": "They are VASP's, all raised by 0.01 eV, which is our DFT code's difference from it on single points at a charge of −1, each with its own elements. That is because VASP's PAW files here are lighter."}, "values": {"host_band_gap_in_HSE06_eV": 1.09, "stable_charges": [0, -1], "transition_levels": [{"charges": "0/-1", "rests_on": "a hydrogen-like model with r²SCAN's band mass", "above_valence_band_eV": 0.03, "below_conduction_band_eV": 1.06, "kind": "shallow acceptor"}], "formation_energy_with_fermi_level_at_valence_band_top_eV": {"0": 0.53, "-1": 0.56}, "formation_energy_with_fermi_level_in_mid_gap_eV": 0.01, "growth_for_these_energies": {"favours_the_defect": "most", "chemical_potentials_from_elements_at_0_K_eV": {"Ga": 0.0, "Si": 0.0}, "in_equilibrium_with": ["the phases into which the crystal would decompose, in its place", "elemental Ga", "elemental Si"]}}, "bader_charges": {"method": "Bader's partition of r²SCAN's density in our DFT code, on VASP's structures and spins, in units of e. They are usually much smaller than formal charges.", "by_the_cell's_charge": {"−1": {"guest": 0.35, "atom_that_it_replaces": 0.34, "nearest_neighbours": [{"element": "Ge", "count": 4, "mean_charge": -0.35, "in_the_perfect_crystal": -0.34}]}}}, "second_code": {"method": "Our DFT code repeated the stable states in r²SCAN as single points on VASP's structures and spins, with its own PAW files and its own energies of the elements. It then searched each for a lower electronic state, with the spin free and the atoms held. The structures, the band edges, any change in a larger supercell and any hydrogen-like estimate are taken from the first calculation, so those aren't checked.", "formation_energy_from_the_elements_in_mid_gap": {"VASP_eV": 0.01, "dft_eV": 0.01}, "search_by_charge": {"−1": "It found no state more than 0.05 eV lower."}}}, "HSE06": {"method": {"name": "HSE06 supercell at one k-point, with the atoms relaxed from where r²SCAN left them after a search in PBEsol, and corrected for its size, with r²SCAN's changes of energy in a larger supercell of 128 atoms at four k-points", "program": "Our DFT code, after the semilocal runs in VASP 6.6.1, with our own scripts for the search, the relaxations and the size correction", "known_error": "As it's run here, 22 levels of single acceptors were 0.12 eV from measured ones on average, or 29% of their mean depth. It gave no value for 2 more, which may be the harder ones. The tests of the method as it's run here weren't blind: the calculation, and our rules for which values count, were refined after results on those cases had been seen, though nothing was fitted to them."}, "values": {"host_band_gap_eV": 1.09, "stable_charges": [0, -1], "transition_levels": [{"charges": "0/-1", "below_conduction_band_eV": 0.94, "doubt": "Its hole may be widely spread, which in so small a cell makes it too deep"}]}}, "DD-RSH-CAM": {"method": {"name": "DD-RSH-CAM supercell at one k-point, with the atoms relaxed from where r²SCAN left them after a search in PBEsol, and corrected for its size, with r²SCAN's changes of energy in a larger supercell of 128 atoms at four k-points", "program": "Our DFT code, after the semilocal runs in VASP 6.6.1, with our own scripts for the search, the relaxations and the size correction", "known_error": "As it's run here, 20 levels of single acceptors were 0.53 eV from measured ones on average, or 122% of their mean depth, and mostly too deep. We count that as a miss. It gave no value for 4 more, which may be the harder ones. The tests of the method as it's run here weren't blind: the calculation, and our rules for which values count, were refined after results on those cases had been seen, though nothing was fitted to them."}, "values": {"host_band_gap_eV": 1.01, "stable_charges": [0, -1], "transition_levels": [{"charges": "0/-1", "below_conduction_band_eV": 0.79, "doubt": "Its hole may be widely spread, which in so small a cell makes it too deep"}]}}}, "formation_energy_from_the_elements_in_mid_gap": {"about": "The guest comes from its element at 0 K, and any atom that it replaces returns to its own, so no compound limits their chemical potentials. The Fermi level is in the middle of HSE06's gap, and each method has its own lowest charge there. The elements have r²SCAN's structures and magnetic orders in each method, but for weak moments and moves worth under 0.05 eV, and any change that r²SCAN found in a larger supercell is added in each. Unless it's noted otherwise, the r²SCAN and rev-vdW-DF2 values are VASP's, shifted by our DFT code's difference from it on single points in r²SCAN. The HSE06 value comes from the same code and supercells as its levels, with no dispersion forces. The rev-vdW-DF2 value comes from single points in VASP on r²SCAN's structures and spins, at each charge within 0.5 eV of the lowest in r²SCAN. HSE06's and rev-vdW-DF2's formation energies haven't been checked against measurements.", "r²SCAN": {"program": "VASP, shifted towards our DFT code", "charge": -1, "energy_eV": 0.01}, "HSE06": {"program": "our DFT code", "charge": -1, "energy_eV": 0.07, "by_charge_with_fermi_level_at_valence_band_top_eV": {"−1": 0.62}}, "rev-vdW-DF2": {"program": "VASP, shifted towards our DFT code", "charge": -1, "energy_eV": 0.06}}, "explaining_quantities": {"about": "These are for the first supercell, and the charges that came out stable, except those whose energy is only an estimate. Each functional relaxes from the last one's structure, and stops once it's predicted to gain under 8 meV more (16 in r²SCAN, after its first step), so distances may be a few hundredths of an Å off its own minimum, or still the last one's. One k-point can split bonds that should be equal, by as much as 6% for a soft centre in a narrow gap, and so a splitting of that size doesn't show a real distortion. A guest's move off its site may be false too. Orbitals are Kohn–Sham ones at the supercell's one k-point, which misses the band edges, and count from that functional's own valence-band top with no correction for the cell's charge, so they aren't transition levels. The nearest atoms needn't all be bonded.", "host_band_edges_on_r²SCAN's_structure_with_the_mean_potentials_aligned": {"r²SCAN": {"valence_band_top_eV": 0.0, "conduction_band_bottom_eV": 0.78}, "HSE06": {"conduction_band_bottom_eV": 0.89}}, "host_static_permittivity_in_r²SCAN_principal_values": [13.0, 13.0, 13.0], "r²SCAN": {"moments_and_shares": "within VASP's atomic spheres", "nearest_atoms_of_the_replaced_atom_Å": {"Ge": [2.4, 2.4, 2.41, 2.4]}, "by_charge": {"-1": {"no_atom_moved_in_this_functional": true, "nearest_atoms_Å": {"Ge": [2.4, 2.4, 2.41, 2.41]}, "guest_off_its_site_Å": 0.01, "largest_move_of_a_host_atom_Å": 0.03, "the_cell's_moment_μB": 0, "highest_filled_orbital": {"eV": -0.03, "percent_on_the_guest": 5}, "lowest_empty_orbital": {"eV": 1.25, "percent_on_the_guest": 1}}}}, "HSE06": {"moments_and_shares": "Hirshfeld's and Voronoi's, in our DFT code", "nearest_atoms_of_the_replaced_atom_Å": {"Ge": [2.4, 2.4, 2.41, 2.4]}, "by_charge": {"0": {"nearest_atoms_Å": {"Ge": [2.41, 2.41, 2.44, 2.44]}, "guest_off_its_site_Å": 0.01, "largest_move_of_a_host_atom_Å": 0.04, "the_cell's_moment_μB": 1, "moment_on_the_guest_μB": 0.06, "highest_filled_orbital": {"eV": -0.1, "percent_on_the_guest": 4}, "lowest_empty_orbital": {"eV": 0.24, "percent_on_the_guest": 6}}, "-1": {"no_atom_moved_in_this_functional": true, "nearest_atoms_Å": {"Ge": [2.4, 2.4, 2.41, 2.41]}, "guest_off_its_site_Å": 0.01, "largest_move_of_a_host_atom_Å": 0.03, "the_cell's_moment_μB": 0, "highest_filled_orbital": {"eV": -0.11, "percent_on_the_guest": 4}, "lowest_empty_orbital": {"eV": 1.59, "percent_on_the_guest": 1}}}}, "DD-RSH-CAM": {"moments_and_shares": "Hirshfeld's and Voronoi's, in our DFT code", "nearest_atoms_of_the_replaced_atom_Å": {"Ge": [2.4, 2.4, 2.41, 2.4]}, "by_charge": {"0": {"nearest_atoms_Å": {"Ge": [2.42, 2.42, 2.45, 2.45]}, "guest_off_its_site_Å": 0.01, "largest_move_of_a_host_atom_Å": 0.05, "the_cell's_moment_μB": 1, "moment_on_the_guest_μB": 0.06, "highest_filled_orbital": {"eV": -0.07, "percent_on_the_guest": 4}, "lowest_empty_orbital": {"eV": 0.32, "percent_on_the_guest": 6}}, "-1": {"nearest_atoms_Å": {"Ge": [2.42, 2.42, 2.42, 2.42]}, "guest_off_its_site_Å": 0.01, "largest_move_of_a_host_atom_Å": 0.02, "the_cell's_moment_μB": 0, "highest_filled_orbital": {"eV": -0.08, "percent_on_the_guest": 5}, "lowest_empty_orbital": {"eV": 1.48, "percent_on_the_guest": 1}}}}}, "structure": {"host": {"relaxed_in": "r²SCAN", "relaxed_by": "our DFT code", "cell": {"a": 5.547}, "sites": [["Ge", "4a", 0, 0, 0], ["Si", "4c", 0.25, 0.25, 0.25]], "starting_structure": "a calculated one from the Materials Project"}, "defect_in_r²SCAN": {"supercell_vectors_Å": [[-8.32, 0.0, 8.32], [0.0, 8.32, 8.32], [-8.32, 8.32, 0.0]], "the_16_nearest_atoms_from_the_guest_by_charge_Å": {"-1": [["Ge", 1.39, 1.37, -1.39], ["Ge", -1.39, 1.37, 1.4], ["Ge", -1.39, -1.41, -1.38], ["Ge", 1.38, -1.4, 1.39], ["Si", -2.76, -0.03, -2.76], ["Si", 0.02, 2.76, -2.77], ["Si", -2.77, 2.76, 0.03], ["Si", 2.76, -0.03, 2.77], ["Si", 2.77, 2.76, -0.02], ["Si", -0.02, 2.76, 2.77], ["Si", 2.77, -2.78, 0.02], ["Si", -0.02, -2.78, -2.77], ["Si", 0.02, -2.78, 2.77], ["Si", 2.78, 0.01, -2.77], ["Si", -2.77, -2.78, -0.01], ["Si", -2.78, 0.01, 2.78]]}}}, "notes": {"on all the methods": ["Charges from +1 to −1 were calculated, in a supercell of 54 atoms whose images lie 11.8 Å apart. There, at one mean-value k-point, away from Γ, VASP relaxed twelve defect structures with PBEsol, and then, with r²SCAN, the best at each charge that the defect held. A relaxation stops, often at its first step in the second functional, once it is predicted to gain under 4 meV more in the first or 8 meV in the second (16 after its first step), and that gain is counted. One that runs out of steps may have up to 50 meV left. The size correction (after Kumagai and Oba) uses a static permittivity of 13.0. Of the structures in PBEsol, 4 began from random distortions, at a charge of −1. Where PBEsol left other forms near the best there, the lowest few were relaxed in r²SCAN too. That stage found no clearly lower state that is counted.", "Only the nearest neighbours are listed, so longer bonds may be left out.", "Every value leaves out spin–orbit coupling, which in r²SCAN narrows the host's gap by 0.06 eV (7%).", "The host was relaxed with its symmetry kept. On a coarser k-mesh that both codes took, VASP's gap with the supercell's PAW files differs from our DFT code's in HSE06 by +0.009 eV (+0.9%), and in DD-RSH-CAM by +0.058 eV (+5.8%). The conduction-band bottom is set by our DFT code's gap, so depths below it from VASP's cells would change by as much against VASP's own.", "DD-RSH-CAM's share of exact exchange comes from the electronic permittivity in r²SCAN, and wasn't made self-consistent. Fitted to the screening in the random-phase approximation on r²SCAN's bands, its inverse range is 1.22 Å⁻¹.", "The search can still miss a lower structure. In 91 settled defects of a random sample, twelve further random starting structures at each charge that they held lowered the least energy at some Fermi level by over 0.1 eV in 11, in r²SCAN's first supercell. The median of those falls was 0.4 eV (17% of the gap), and the largest 1.9 eV. Counting unstable charges too, 27 of 424 states fell by over 0.1 eV. This record's values include no such further random structures.", "To scale any error here, 0.1 eV is 9.1% of this crystal's gap in HSE06. The tests and other runs of ours that the methods' notes cite mostly used earlier builds of the programs."], "on r²SCAN": ["Aligned by the mean electrostatic potential, HSE06's valence-band top lies 0.21 eV below r²SCAN's, and its conduction-band bottom 0.11 eV above r²SCAN's, whose gap is 0.78 eV with the supercell's settings. Unless it is said below, a deep level stays put while those edges move, so its depth changes by that edge's shift.", "With r²SCAN, VASP also relaxed the states that are stable or nearly so in a larger supercell, of 128 atoms whose images lie 15.7 Å apart, and corrected them likewise. That changed their energies by −0.02 eV at −1. In that cell they and the perfect crystal were last relaxed with four k-points in place of one, which by itself changed their energies by up to 0.01 eV. The results include those changes, while the structures are the first cell's. Any other charge takes the change of the nearest one that was repeated. Counting from the valence-band top, the first cell alone gave (0/−1) shallow, about 0.032 eV from the valence-band top by a hydrogen-like model.", "The level (0/−1) is shallow: no deeper state of its hole was found by a search that began in PBEsol, and a hydrogen-like model with a calculated band mass of 0.4 free-electron masses binds it by roughly 0.032 eV.", "At a charge of −1, it has 4 Ge at 2.41 Å, where Si had 4 Ge at 2.40 Å.", "These energies put the crystal 14 meV per atom above its competing phases of other formulas, which is within the functional's error, so it is taken as level with them, which narrows the chemical potentials' range or fixes them.", "With the Fermi level less than 0.53 eV below the conduction-band bottom its energy is below zero, so it would form until it had pushed the Fermi level back.", "The chemical potentials rest on energies at 0 K in r²SCAN, by our DFT code, of the elements, the host and any competing phases, each relaxed within its symmetry and searched for lower magnetic states in small cells. Those phases were picked from lists of known and predicted crystals by earlier calculations and learned potentials' estimates, so one may have been missed. Unmeasured cells that seem to be only the host with a little of the guest weren't counted."], "on HSE06": ["Our DFT code then relaxed the perfect cell and two of the defect's structures in HSE06, on the same lattice. The perfect cell's atoms hardly moved. The valence-band top is the perfect cell's highest level, moved by HSE06's step from its k-point to the true top, and the gap of 1.1 eV is HSE06's by our DFT code.", "A carrier is widely spread in the hybrid. In so small a cell such a hole's exchange with itself and the size correction tend to make its level too deep, and it may really be shallow.", "At each structure's end our DFT code searched for a lower electronic state, with the net spin free. The atoms were held in that search, so it can miss a state that is lower only once they have moved. For the states that count it found none more than 0.03 eV lower.", "With r²SCAN, VASP also relaxed the states that are stable or nearly so in a larger supercell, of 128 atoms whose images lie 15.7 Å apart, and corrected them likewise. That changed their energies by −0.02 eV at −1. In that cell they and the perfect crystal were last relaxed with four k-points in place of one, which by itself changed their energies by up to 0.01 eV. HSE06 wasn't run in that cell, and its energies at those charges are given the same changes. Any other charge takes the change of the nearest one that was repeated.", "As the Fermi level rises through the gap, the defect's charge goes from 0 to −1. (0/−1) lies 0.15 eV above the valence-band top and 0.94 eV below the conduction-band bottom. No positive state was found to be stable in the gap.", "Counting from the valence-band top, the study from r²SCAN's energies, in the same gap, has (0/−1) shallow, about 0.032 eV from the valence-band top by a hydrogen-like model.", "At a charge of −1, it has 4 Ge at 2.41 Å, where Si had 4 Ge at 2.40 Å. At a charge of 0, with one unpaired electron and 34% of the atoms' spin on three Ge, one Ga and two Si, it has 4 Ge at 2.41 to 2.44 Å, where Si had 4 Ge at 2.40 Å.", "The defect's own relaxation in HSE06 gained 0.01 eV at 0 and 0.00 eV at −1. At a charge of 0 a carrier has a wide orbital, which in so small a cell gains up to 0.11 eV too much by exchange with itself, so it may be bound that much less.", "The following capture's numbers are only for information, and aren't settled, since a carrier has a wide orbital, which so small a cell confines. At a charge of 0 the defect can capture an electron from the conduction-band bottom, which frees 0.94 eV. The atoms then move, by 0.7 amu^½ Å in mass-weighted distance, and give 0.07 eV to phonons, so the emission peaks at 0.87 eV. They relax too little within the cell for the phonons' energy to be told from noise, but by a classical estimate the band is 0.14 eV wide at half its height at 300 K. As it came, that energy is 44 meV, for a Huang–Rhys factor of 1.6, which is only for information. The two states' parabolas cross 2.8 eV up, which is the classical barrier to capture without light. Any error in HSE06's gap passes into these energies."], "on DD-RSH-CAM": ["Our DFT code then relaxed the perfect cell and two of the defect's structures in DD-RSH-CAM, on the same lattice. The perfect cell's atoms hardly moved. The valence-band top is the perfect cell's highest level, moved by DD-RSH-CAM's step from its k-point to the true top, and the gap of 1.0 eV is DD-RSH-CAM's by our DFT code. DD-RSH-CAM's share of exact exchange falls from 100% at short range to 8% at long range, which is the inverse of the crystal's electronic permittivity, and is half way between at 0.4 Å.", "A carrier is widely spread in the hybrid. In so small a cell such a hole's exchange with itself and the size correction tend to make its level too deep, and it may really be shallow.", "At each structure's end our DFT code searched for a lower electronic state, with the net spin free. The atoms were held in that search, so it can miss a state that is lower only once they have moved. For the states that count it found none more than 0.03 eV lower.", "With r²SCAN, VASP also relaxed the states that are stable or nearly so in a larger supercell, of 128 atoms whose images lie 15.7 Å apart, and corrected them likewise. That changed their energies by −0.02 eV at −1. In that cell they and the perfect crystal were last relaxed with four k-points in place of one, which by itself changed their energies by up to 0.01 eV. DD-RSH-CAM wasn't run in that cell, and its energies at those charges are given the same changes. Any other charge takes the change of the nearest one that was repeated.", "As the Fermi level rises through the gap, the defect's charge goes from 0 to −1. (0/−1) lies 0.21 eV above the valence-band top and 0.79 eV below the conduction-band bottom. No positive state was found to be stable in the gap.", "Counting from the valence-band top, the study from r²SCAN's energies, in HSE06's gap of 1.1 eV, has (0/−1) shallow, about 0.032 eV from the valence-band top by a hydrogen-like model.", "At a charge of −1, it has 4 Ge at 2.42 Å, where Si had 4 Ge at 2.40 Å. At a charge of 0, with one unpaired electron and 34% of the atoms' spin on three Ge, one Ga and two Si, it has 4 Ge at 2.42 to 2.45 Å, where Si had 4 Ge at 2.40 Å.", "The defect's own relaxation in DD-RSH-CAM gained 0.01 eV at 0 and 0.00 eV at −1. At a charge of 0 a carrier has a wide orbital, which in so small a cell gains up to 0.14 eV too much by exchange with itself, so it may be bound that much less.", "The following capture's numbers are only for information, and aren't settled, since a carrier has a wide orbital, which so small a cell confines. At a charge of 0 the defect can capture an electron from the conduction-band bottom, which frees 0.79 eV. The atoms then move, by 0.6 amu^½ Å in mass-weighted distance, and give 0.06 eV to phonons, so the emission peaks at 0.73 eV. They relax too little within the cell for the phonons' energy to be told from noise, but by a classical estimate the band is 0.14 eV wide at half its height at 300 K. As it came, that energy is 44 meV, for a Huang–Rhys factor of 1.4, which is only for information. The two states' parabolas cross 2.1 eV up, which is the classical barrier to capture without light. Any error in DD-RSH-CAM's gap passes into these energies."]}, "run_times": ["HSE06 single point, with a search for lower states, in our DFT code (54 atoms): 113 s on 8 vCPUs (AMD EPYC).", "HSE06 relaxation, with a search for lower states, in our DFT code (54 atoms): 66 s on 8 vCPUs (AMD EPYC).", "HSE06 band edges of the host in our DFT code (2 atoms): 5 s on 16 vCPUs (AMD EPYC).", "HSE06 relaxation, with a search for lower states, in our DFT code (54 atoms): 12 s on one H100.", "HSE06 relaxation, with a search for lower states, in our DFT code (54 atoms): 28 s on one H200.", "DD-RSH-CAM single point, with a search for lower states, in our DFT code (54 atoms): 104 s on 8 vCPUs (AMD EPYC).", "DD-RSH-CAM relaxation, with a search for lower states, in our DFT code (54 atoms): 64 s on 8 vCPUs (AMD EPYC).", "DD-RSH-CAM band edges of the host in our DFT code (2 atoms): 7 s on 16 vCPUs (AMD EPYC).", "DD-RSH-CAM relaxation, with a search for lower states, in our DFT code (54 atoms): 19 s on one H100.", "DD-RSH-CAM relaxation, with a search for lower states, in our DFT code (54 atoms): 24 s on one H200.", "HSE06 single point, with a search for lower states, in our DFT code (54 atoms): 14 s on one H200.", "DD-RSH-CAM single point, with a search for lower states, in our DFT code (54 atoms): 15 s on one H200.", "HSE06 single point of a reference in our DFT code, 2 runs (2 to 4 atoms): 7 to 23 s each on 8 vCPUs (AMD EPYC).", "r²SCAN single point, with a search for lower states, in our DFT code, 2 runs (54 atoms): 35 to 48 s each on 8 vCPUs (AMD EPYC).", "r²SCAN single point of a reference in our DFT code, 2 runs (2 to 4 atoms): 2 to 6 s each on 8 vCPUs (AMD EPYC)."]}